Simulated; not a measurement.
{"property": "hyperfine couplings of a paramagnetic defect, as ESR and ENDOR would see them", "host": "bixbyite Y₂O₃", "formula": "Y2O3", "defect": "N on a site of O next to Si on a site of Y", "symbol": "N_O–Si_Y", "charge": 3, "spin_S": "1/2", "lies_on": "site 2 of Y's 2 kinds (6 O at a mean 2.28 Å in the crystal)", "method": "Every coupling is calculated by DFT, and not measured, in the plane-wave PAW program VASP 6.6.1 (a patched build), with the tensors as in Szász, Hornos, Marsman and Gali (Phys. Rev. B 88, 075202). Each is under its method's name: the screened hybrid HSE06; DD-PBE0, an unscreened hybrid with a share of 1/ε∞ = 0.267 of exact exchange (with ε∞ from r²SCAN in our DFT code); the meta-GGA r²SCAN; or the GGA PBEsol. With less exact exchange a trapped carrier tends to spread further. The cell has 160 sites, on r²SCAN's lattice from our DFT code, with the Γ point alone, a cutoff of 400 eV and the PAW files N, O, Si_GW and Y_sv. The starting structure and the spin came from an earlier search over sites, shapes and spins, in r²SCAN and HSE06 in our DFT code. HSE06 relaxed it at that spin, aiming at forces under 0.05 eV/Å. Each method was then made self-consistent at that one structure and spin, from HSE06's orbitals. The contact term includes VASP's perturbative term for the core's polarisation at N and O, which VASP finds with a GGA's potential in every method. It leaves out the frozen core's polarisation at Si and Y. The calculation is scalar-relativistic, with no spin–orbit coupling, and so has no g shift and no orbital term. It has no vibrations either. Nuclear spins, moments and abundances are from EasySpin's table, after Stone (IAEA INDC(NDS)-0658 and 0650).", "lab_check": "For nuclei other than transition-metal guests' own, the method passed its check against 73 measured couplings of 45 centres: HSE06's median error in a coupling's size was 7%, with 65 within 30%. DD-PBE0's was 7%, r²SCAN's 10% and PBEsol's 19%. HSE06's median error in 16 measured quadrupole couplings' sizes was 8%, and 58 of 71 centres had the point group of their source's model. Signs weren't checked, and many of the measured values were read from abstracts or from others' tables. Another 8 measured centres have no finished calculation.", "known_error": "In tests in HSE06 on a few centres, the largest coupling of the atom with the most spin changed by up to 7% in a cell twice as large (5 centres, in SiC, AlN, Si₃N₄ and HfO₂), by up to 3% with a higher cutoff and finer grids (9 centres), and by under 1% when relaxed further (10). In the first two of those tests, weaker couplings changed by up to 11% and 6%. All of those were at the Γ point. For five more centres in smaller cells of InGaZnO₄, In₂O₃ and ZnO, three of them at a mean-value point, the higher cutoff and finer grids changed none by over 4%. In narrower gaps the spin reaches further, and the errors are larger: for Se⁺ in Si, in PBEsol, 512 sites on a mesh changed the nearest Si's coupling by about 20%, and a weaker one by over a factor of two. Each PAW file was tested on a few small radicals or free ions, against all-electron X2C in PySCF in the same functional, with the coupling's operator by our own code. Each isotope below has VASP's error in a for the worst test with s-like spin, and for the worst with pure p or d spin, whose a comes from polarisation alone, where there was such a test. Those errors are percentages of the all-electron HSE06 value, and a positive one lies on the side away from zero. With p or d spin, much of r²SCAN's and PBEsol's difference from HSE06 in a is this error in the core's treatment, so b and the atoms' spins compare the functionals more fairly. The field gradients weren't tested in that way. Quadrupole couplings of B, Zn, Ga, Ge and In may be somewhat off. Searching 61 defects again, with three times the random moves, found a lower state at 7 of their 183 stable charges (4%).", "definitions": "Couplings are for H = S·A·I, with the state's whole spin S, and include the sign of the isotope's magnetic moment. The isotropic part a is the contact term. The axial part b is half of the dipolar principal value of largest size, so an axial tensor has a + 2b along its axis and a − b across it. At g = 2, 28.0 MHz splits a line by 1 mT. Vzz is the electric field gradient's principal value of largest size, and η is |Vxx − Vyy|/|Vzz|. In the methods other than HSE06, b and Vzz are from the principal values whose axes lie nearest to HSE06's. An atom's spin is the net spin, in electrons, of all the space that is nearer to it than to any other atom, so a vacancy's is shared among its neighbours. The parts by angular momentum are those within its PAW sphere, which misses much of a diffuse orbital and can take in some of a neighbour's. Places are in Å from the defect's middle. They and the axes are in the Cartesian frame of the primitive cell below. A small v is a vacancy.", "structure_in_HSE06": {"in_words": "One Si lies 0.65 Å from a 6-fold site of Y, with 3 O at 1.64 to 1.66 Å and 1 N at 1.81 Å. One N lies between the sites, with 1 O at 1.38 Å, 1 Si at 1.81 Å and 1 Y at 2.48 Å. A 4-fold site of O is empty, 2.85 Å from the Si and 1.48 Å from the N. Those two atoms are 1.81 Å apart.", "atoms_as_element_x_y_z_spin": ["Si 0.83 -0.96 -0.83 0.00", "N -0.36 0.30 -0.30 0.74", "O -0.83 0.78 -1.51 0.19", "O 1.71 -1.64 0.37 0.00", "O -0.04 -1.93 -1.82 0.01", "O 1.85 0.05 -1.67 0.02", "Y 0.77 2.42 2.25 0.00", "Y -2.10 -0.87 2.20 0.00", "Y -2.12 2.05 -0.09 -0.01", "O -0.59 3.43 0.72 0.00", "O -3.31 0.35 0.71 0.01", "O -1.07 -2.32 0.94 0.02", "O 1.74 0.66 3.13 0.00"]}, "spin_on_all_atoms_by_element": {"HSE06": {"N": 0.74, "O": 0.26, "Si": 0.0, "Y": 0.0}, "DD-PBE0": {"N": 0.74, "O": 0.25, "Si": 0.0, "Y": 0.0}, "r²SCAN": {"N": 0.73, "O": 0.27, "Si": 0.0, "Y": 0.01}, "PBEsol": {"N": 0.67, "O": 0.31, "Si": 0.0, "Y": 0.01}}, "isotopes": {"¹⁴N": {"I": "1", "γ/2π_MHz/T": 3.078, "Q_barn": 0.02044, "natural_abundance_percent": 99.632, "tests_on_radicals": {"with s-like spin": {"all_electron_a_in_HSE06_MHz": 127, "VASP's_error_percent": {"HSE06": 2, "r²SCAN": 13, "PBEsol": 5}}, "with pure p spin": {"all_electron_a_in_HSE06_MHz": 26.2, "VASP's_error_percent": {"HSE06": 6, "r²SCAN": 67, "PBEsol": 22}}, "VASP's_error_in_b_in_HSE06_percent": 3}}, "²⁹Si": {"I": "1/2", "γ/2π_MHz/T": -8.465, "natural_abundance_percent": 4.6832, "tests_on_radicals": {"with s-like spin": {"all_electron_a_in_HSE06_MHz": -416, "VASP's_error_percent": {"HSE06": 1, "r²SCAN": -5, "PBEsol": 2}}, "with pure p spin": {"all_electron_a_in_HSE06_MHz": -145, "VASP's_error_percent": {"HSE06": 3, "r²SCAN": -15, "PBEsol": 8}}, "VASP's_error_in_b_in_HSE06_percent": -1}}, "¹⁷O": {"I": "5/2", "γ/2π_MHz/T": -5.774, "Q_barn": -0.0256, "natural_abundance_percent": 0.038, "tests_on_radicals": {"with s-like spin": {"all_electron_a_in_HSE06_MHz": -275, "VASP's_error_percent": {"HSE06": 3, "r²SCAN": 15, "PBEsol": 6}}, "with pure p spin": {"all_electron_a_in_HSE06_MHz": -58.8, "VASP's_error_percent": {"HSE06": 5, "r²SCAN": 69, "PBEsol": 19}}, "VASP's_error_in_b_in_HSE06_percent": 2}}, "⁸⁹Y": {"I": "1/2", "γ/2π_MHz/T": -2.095, "natural_abundance_percent": 100.0, "tests_on_radicals": {"with pure d spin": "none", "with s-like spin": {"all_electron_a_in_HSE06_MHz": -782, "VASP's_error_percent": {"HSE06": 3, "r²SCAN": 4, "PBEsol": 3}}, "VASP's_error_in_b_in_HSE06_percent": 8}}}, "about_the_shells": "No symmetry was imposed on the runs. The approximate point group has those of the crystal's operations that keep the nearby atoms within 0.07 Å (0.2 Å in a flexible network, if its bonds match), and the main spins and their couplings within 15%, in HSE06 or on a mesh if one was run. Spins and tensors are averaged over it, since the supercell and its k-point often have less symmetry than the defect. Where they split like nuclei by more than that, the group found is too low. A shell is the nuclei of one element that lie about as far from the defect's middle and whose principal values match within about 5% of the largest, by symmetry or by chance. Its values are their mean, and its place, neighbours and axis are those of one of them. Only the defect's own atoms, those with the most spin and the most strongly coupled are given, and none that lies nearly as close to the defect's image in the next cell. The values are for one frozen structure, whose spin can be gathered on fewer atoms than ESR finds. A real centre that hops or tunnels between like distortions shows their average, and one on another of the host's sites may differ.", "approximate_point_group": "C1", "shells": [{"nucleus": "¹⁴N", "count": 1, "role": "the defect's own and the one with the most spin in HSE06", "place_Å": "-0.36 0.30 -0.30", "neighbours": "1 O at 1.38 Å, 1 Si at 1.81 Å and 1 Y at 2.48 Å", "spin_on_each_atom": {"HSE06": 0.739, "DD-PBE0": 0.743, "r²SCAN": 0.726, "PBEsol": 0.671}, "spin_in_its_sphere_in_HSE06": {"s": 0.021, "p": 0.494}, "isotropic_a_MHz": {"HSE06": 32.8, "DD-PBE0": 33.3, "r²SCAN": 55.6, "PBEsol": 21.0}, "core's_part_of_a_in_HSE06_MHz": -38.5, "axial_b_MHz": {"HSE06": 38.7, "DD-PBE0": 38.9, "r²SCAN": 39.0, "PBEsol": 34.5}, "principal_values_in_HSE06_MHz": [110, -6.88, -4.99], "axis_of_b_in_HSE06": "0.74 0.68 -0.04", "quadrupole_coupling_eQVzz/h_MHz": {"HSE06": -5.47, "DD-PBE0": -5.5, "r²SCAN": -5.49, "PBEsol": -4.99}, "η_in_HSE06": 0.75}, {"nucleus": "²⁹Si", "count": 1, "role": "the defect's own", "place_Å": "0.83 -0.96 -0.83", "from_the_nearest_atom_with_the_most_spin_Å": 1.81, "neighbours": "3 O at 1.64 to 1.66 Å and 1 N at 1.81 Å", "spin_on_each_atom": {"HSE06": 0.002, "DD-PBE0": 0.002, "r²SCAN": -0.001, "PBEsol": 0.004}, "spin_in_its_sphere_in_HSE06": {"s": -0.003, "p": -0.006, "d": 0.003}, "isotropic_a_MHz": {"HSE06": 27.2, "DD-PBE0": 27.5, "r²SCAN": 29.0, "PBEsol": 23.7}, "axial_b_MHz": {"HSE06": 0.41, "DD-PBE0": 0.42, "r²SCAN": 0.46, "PBEsol": 0.42}, "principal_values_in_HSE06_MHz": [28.0, 26.8, 26.7], "axis_of_b_in_HSE06": "-0.38 0.29 0.88"}, {"nucleus": "¹⁷O", "count": 1, "place_Å": "-0.83 0.78 -1.51", "from_the_nearest_atom_with_the_most_spin_Å": 1.38, "neighbours": "1 N at 1.38 Å and 3 Y at 2.30 to 2.55 Å", "spin_on_each_atom": {"HSE06": 0.194, "DD-PBE0": 0.192, "r²SCAN": 0.194, "PBEsol": 0.211}, "spin_in_its_sphere_in_HSE06": {"s": 0.003, "p": 0.152}, "isotropic_a_MHz": {"HSE06": -19.7, "DD-PBE0": -20.3, "r²SCAN": -32.5, "PBEsol": -8.02}, "core's_part_of_a_in_HSE06_MHz": 27.7, "axial_b_MHz": {"HSE06": -35.5, "DD-PBE0": -35.4, "r²SCAN": -34.4, "PBEsol": -35.6}, "principal_values_in_HSE06_MHz": [-90.6, 17.7, 13.9], "axis_of_b_in_HSE06": "0.72 0.70 -0.04", "quadrupole_coupling_eQVzz/h_MHz": {"HSE06": -11.8, "DD-PBE0": -11.9, "r²SCAN": -11.8, "PBEsol": -10.9}, "η_in_HSE06": 0.54}, {"nucleus": "¹⁷O", "count": 1, "place_Å": "-1.07 -2.32 0.94", "from_the_nearest_atom_with_the_most_spin_Å": 2.99, "neighbours": "3 Y at 2.17 to 2.19 Å", "spin_on_each_atom": {"HSE06": 0.024, "DD-PBE0": 0.023, "r²SCAN": 0.029, "PBEsol": 0.039}, "spin_in_its_sphere_in_HSE06": {"s": 0.001, "p": 0.02}, "isotropic_a_MHz": {"HSE06": -6.44, "DD-PBE0": -6.39, "r²SCAN": -8.24, "PBEsol": -5.85}, "core's_part_of_a_in_HSE06_MHz": 3.28, "axial_b_MHz": {"HSE06": -4.11, "DD-PBE0": -4.0, "r²SCAN": -5.01, "PBEsol": -5.99}, "principal_values_in_HSE06_MHz": [-14.7, -2.36, -2.29], "axis_of_b_in_HSE06": "0.20 0.84 -0.50", "quadrupole_coupling_eQVzz/h_MHz": {"HSE06": 0.98, "DD-PBE0": 0.99, "r²SCAN": 1.12, "PBEsol": 1.09}, "η_in_HSE06": 0.22}, {"nucleus": "¹⁷O", "count": 1, "place_Å": "1.85 0.05 -1.67", "from_the_nearest_atom_with_the_most_spin_Å": 2.61, "neighbours": "1 Si at 1.66 Å and 3 Y at 2.35 to 2.59 Å", "spin_on_each_atom": {"HSE06": 0.018, "DD-PBE0": 0.017, "r²SCAN": 0.021, "PBEsol": 0.023}, "spin_in_its_sphere_in_HSE06": {"s": 0.001, "p": 0.015}, "isotropic_a_MHz": {"HSE06": -4.57, "DD-PBE0": -4.56, "r²SCAN": -5.65, "PBEsol": -4.32}, "core's_part_of_a_in_HSE06_MHz": 2.42, "axial_b_MHz": {"HSE06": -3.24, "DD-PBE0": -3.2, "r²SCAN": -3.81, "PBEsol": -3.77}, "principal_values_in_HSE06_MHz": [-11.1, -1.47, -1.17], "axis_of_b_in_HSE06": "-0.55 0.39 0.74", "quadrupole_coupling_eQVzz/h_MHz": {"HSE06": -3.12, "DD-PBE0": -3.13, "r²SCAN": -2.96, "PBEsol": -2.87}, "η_in_HSE06": 0.26}, {"nucleus": "⁸⁹Y", "count": 1, "place_Å": "0.76 1.59 -3.21", "from_the_nearest_atom_with_the_most_spin_Å": 3.37, "neighbours": "6 O at 2.18 to 2.47 Å", "spin_on_each_atom": {"HSE06": 0.006, "DD-PBE0": 0.006, "r²SCAN": 0.007, "PBEsol": 0.009}, "spin_in_its_sphere_in_HSE06": {"s": 0.001, "p": 0.004, "d": 0.005, "f": 0.001}, "isotropic_a_MHz": {"HSE06": -5.92, "DD-PBE0": -5.88, "r²SCAN": -7.1, "PBEsol": -7.29}, "axial_b_MHz": {"HSE06": -0.86, "DD-PBE0": -0.85, "r²SCAN": -0.98, "PBEsol": -1.06}, "principal_values_in_HSE06_MHz": [-7.63, -5.09, -5.03], "axis_of_b_in_HSE06": "-0.68 -0.05 0.74"}, {"nucleus": "⁸⁹Y", "count": 1, "place_Å": "-2.01 -0.76 -3.18", "from_the_nearest_atom_with_the_most_spin_Å": 3.48, "neighbours": "6 O at 2.17 to 2.66 Å", "spin_on_each_atom": {"HSE06": 0.004, "DD-PBE0": 0.004, "r²SCAN": 0.005, "PBEsol": 0.006}, "spin_in_its_sphere_in_HSE06": {"s": 0.001, "p": 0.004, "d": 0.002, "f": 0.001}, "isotropic_a_MHz": {"HSE06": -4.21, "DD-PBE0": -4.22, "r²SCAN": -5.17, "PBEsol": -5.03}, "axial_b_MHz": {"HSE06": -0.81, "DD-PBE0": -0.8, "r²SCAN": -0.93, "PBEsol": -1.04}, "principal_values_in_HSE06_MHz": [-5.82, -3.4, -3.39], "axis_of_b_in_HSE06": "0.34 0.60 0.72"}, {"nucleus": "¹⁷O", "count": 1, "place_Å": "-3.31 0.35 0.71", "from_the_nearest_atom_with_the_most_spin_Å": 3.12, "neighbours": "4 Y at 2.22 to 2.35 Å", "spin_on_each_atom": {"HSE06": 0.006, "DD-PBE0": 0.006, "r²SCAN": 0.007, "PBEsol": 0.009}, "spin_in_its_sphere_in_HSE06": {"p": 0.005}, "isotropic_a_MHz": {"HSE06": -1.6, "DD-PBE0": -1.58, "r²SCAN": -2.02, "PBEsol": -1.48}, "core's_part_of_a_in_HSE06_MHz": 0.86, "axial_b_MHz": {"HSE06": -1.3, "DD-PBE0": -1.28, "r²SCAN": -1.57, "PBEsol": -1.71}, "principal_values_in_HSE06_MHz": [-4.2, -0.36, -0.23], "axis_of_b_in_HSE06": "0.98 -0.08 -0.16", "quadrupole_coupling_eQVzz/h_MHz": {"HSE06": 0.64, "DD-PBE0": 0.63, "r²SCAN": 0.62, "PBEsol": 0.56}, "η_in_HSE06": 0.66}], "agreement_between_methods": {"about": "Each is against HSE06. The overlap is 1 − Σ|s − s′|/Σ(|s| + |s′|) over all atoms, and is 1 where their spins are the same. The counts and the mean are over the shells above that have a principal value of 5 MHz or more in HSE06, and the mean is of the changes' sizes, in the principal value whose axis lies nearest to that of HSE06's largest. DD-PBE0 has nearly HSE06's share of exact exchange in this host, so their agreement is little test.", "DD-PBE0": {"overlap_of_the_atoms'_spins": 1.0, "shells_with_the_same_sign_of_a": "7 of 7", "same_strongest_shell": true, "mean_change_in_the_largest_principal_value_percent": 1}, "r²SCAN": {"overlap_of_the_atoms'_spins": 0.98, "shells_with_the_same_sign_of_a": "7 of 7", "same_strongest_shell": true, "mean_change_in_the_largest_principal_value_percent": 18}, "PBEsol": {"overlap_of_the_atoms'_spins": 0.93, "shells_with_the_same_sign_of_a": "7 of 7", "same_strongest_shell": true, "mean_change_in_the_largest_principal_value_percent": 17}}, "host_crystal": {"space_group": "Ia-3", "primitive_cell_Å": ["5.3045 5.3045 5.3045", "5.3045 -5.3045 -5.3045", "-5.3045 5.3045 -5.3045"], "supercell_matrix": [[-1, 1, 0], [0, -1, 1], [1, 2, 1]], "nearest_image_Å": 15}, "run_times": ["a rough start in PBEsol or PBEsol+U, an HSE06 relaxation, and the couplings in HSE06 and then in the three other methods, in VASP (160 atoms): 7,375 s on 32 vCPUs (Intel Xeon)."]}